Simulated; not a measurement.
{"formula": "Mg5Rh4Pt", "space_group": "P4/mmm", "property": "relaxed structure and formation energy", "method": {"name": "r²SCAN", "program": "our DFT code", "known_error": "On alloys and other crystals with few anions or none in our tests, it missed measured formation enthalpies by 0.05 eV per atom and volumes by 1.5% on average. Its competing phases and elements may have used any of our builds. Put on one zero, their energies agreed within 0.13 meV per atom in nine of ten, but about one magnetic run in fifty ended in another state."}, "notes": ["A learned potential took the relaxation's first steps, and DFT finished it. No distortion of lower symmetry was looked for, except any that an order of spins or orbitals brings, so the crystal may be unstable against one.", "The values with spin–orbit coupling rest on a further run, with no atom moved. All the others leave it out. In our tests on six compounds, our DFT code and VASP differed by 0.01 eV per atom on average in the coupling's effect on the formation energy.", "The hull is built from a list of measured and predicted phases of these elements, in the same method. Most of those were relaxed by a learned potential and then loosely by DFT, which in a few left the potential's cell as it was.", "In our tests the cohesive energies of 22 transition metals missed by 0.4 eV per atom on average, and a compound carries its elements' errors in proportion.", "The states at the Fermi level are averaged over about 0.1 eV.", "A label such as Mg1 counts that element's sites, in the structure's order.", "The formation energy is relative to hcp Mg, fcc Rh and fcc Pt.", "Our list of phases has no other structure of this formula, so none was compared."], "values": {"formation_energy_eV_per_atom": -0.564, "energy_above_hull_meV_per_atom": 12, "cohesive_energy_eV_per_atom": 4.16, "band_gap_eV": 0.0, "states_at_fermi_level_per_eV_per_atom": 0.39, "unenhanced_sommerfeld_coefficient_mJ_per_K2_per_mol_of_atoms": 0.91, "density_g_per_cm3": 8.14, "volume_Å3_per_atom": 14.86, "magnetic_order": "none", "formation_energy_with_spin_orbit_eV_per_atom": -0.553, "band_gap_with_spin_orbit_eV": 0.0, "states_at_fermi_level_with_spin_orbit_per_eV_per_atom": 0.39, "dimensions_of_bonding": 3, "is_polar": false, "nearest_neighbours_Å": {"Mg–Rh": 2.67, "Mg–Pt": 2.72}, "neighbours": {"Mg1": "8 Rh at 2.67 Å and 6 Mg (2 at 3.07 and 4 at 3.10 Å)", "Mg2": "8 Rh (4 at 2.67 and 4 at 2.68 Å) and 6 Mg (1 at 3.06, 1 at 3.07 and 4 at 3.10 Å)", "Mg3": "4 Rh at 2.67 Å, 4 Pt at 2.72 Å and 5 Mg (1 at 3.06 and 4 at 3.10 Å)", "Rh1": "8 Mg at 2.67 Å and 6 Rh (1 at 3.07, 1 at 3.08 and 4 at 3.10 Å)", "Rh2": "8 Mg (4 at 2.67 and 4 at 2.68 Å), 5 Rh (1 at 3.08 and 4 at 3.10 Å) and 1 Pt at 3.14 Å", "Pt": "8 Mg at 2.72 Å, 4 Pt at 3.10 Å and 2 Rh at 3.14 Å"}, "lowest_mixture_of_other_formulas": [{"formula": "Mg6Rh5Pt", "space_group": "Immm", "share_of_atoms": 0.8, "formation_energy_eV_per_atom": -0.557, "structure_is_from": "Alexandria"}, {"formula": "Mg3Rh2Pt", "space_group": "P-3m1", "share_of_atoms": 0.2, "formation_energy_eV_per_atom": -0.649, "structure_is_by_analogy": true}], "energy_above_that_mixture_meV_per_atom": 12}, "structure": {"cell": {"a": 3.096, "c": 15.499}, "sites": [["Mg", "1a", 0, 0, 0], ["Mg", "2g", 0, 0, 0.198], ["Mg", "2g", 0, 0, 0.3958], ["Rh", "2h", 0.5, 0.5, 0.099], ["Rh", "2h", 0.5, 0.5, 0.2975], ["Pt", "1d", 0.5, 0.5, 0.5]], "relaxed_in": "r²SCAN", "before_relaxation": {"source": "a calculated one from the Alexandria database", "space_group": "P4/mmm", "cell": {"a": 3.125, "c": 15.643}, "sites": [["Mg", "1a", 0, 0, 0], ["Mg", "2g", 0, 0, 0.1982], ["Mg", "2g", 0, 0, 0.3952], ["Rh", "2h", 0.5, 0.5, 0.0992], ["Rh", "2h", 0.5, 0.5, 0.2975], ["Pt", "1d", 0.5, 0.5, 0.5]]}}, "notes_on_the_results": {"notes": ["No lower state came from starting with parallel or opposed spins."]}, "run_times": {"relaxation_and_ground_state": ["The learned potential PET-MAD, first guess at the structure, which DFT may not use (10 atoms): 13 s on 4 vCPUs (AMD EPYC).", "Our DFT code, r²SCAN single point, 9 runs (10 atoms): from 6 s (256 k-points, light settings) to 22 s (256 k-points, spin-polarised, light settings) on 4 vCPUs (AMD EPYC), summing to 2.3 min.", "Our DFT code, r²SCAN single point, 2 runs (20 atoms, 128 k-points, spin-polarised, light settings): 12 s each on 16 vCPUs (AMD EPYC).", "Our DFT code, r²SCAN relaxation (10 atoms, 288 k-points, 4 steps): 10 s on 16 vCPUs (AMD EPYC).", "Our DFT code, r²SCAN single point with band energies (10 atoms, 324 k-points, bands at 162 k-points): 9 s on 16 vCPUs (AMD EPYC).", "Our DFT code, r²SCAN single point with density of states (10 atoms, 162 k-points, 1,296-point k-mesh for the density of states): 16 s on 4 vCPUs (AMD EPYC).", "Our DFT code, r²SCAN+SOC single point with density of states (10 atoms, 162 k-points, 1,296-point k-mesh for the density of states): 22 s on 16 vCPUs (AMD EPYC).", "Together these used 28 vCPU-minutes."]}}